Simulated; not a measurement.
{"formula": "RuSeS", "space_group": "Fdd2", "property": "effective masses", "method": {"name": "r²SCAN without spin–orbit coupling or phonons, as the bare bands' conductivity masses, averaged over each edge's carriers at 300 K", "program": "The DFT code and BoltzTraP2 26.3.1", "known_error": "We have no test on the edges of a gap that may lie between d levels, whose masses depend strongly on the functional."}, "notes": ["A carrier's mass is the harmonic mean over directions.", "The distance to the next band is the least at one k-point, among the states within 0.1 eV of the edge.", "Coordinates of k are in the reciprocal axes of the conventional cell."], "caution": "Some of these results are doubtful; see the notes after them.", "structure": {"cell": {"a": 9.493, "b": 11.652, "c": 7.342}, "sites": [["Ru", "16b", 0.0038, 0.244, 0], ["Se", "16b", 0.1021, 0.0652, 0.5001], ["S", "16b", 0.1026, 0.0585, 0.9997]], "relaxed_in": "r²SCAN", "starting_structure": "a calculated one from the Alexandria database"}, "values": {"electron_mass_mₑ": 0.6, "electron_masses_by_direction_mₑ": {"along a": 0.41, "along c": 0.45, "along b": 3.1}, "electron_density_of_states_mass_mₑ": 0.95, "effective_density_of_conduction_states_at_300_K_per_cm3": 2.3e+19, "conduction_bottom_at": "Γ", "distance_to_the_next_conduction_band_eV": 0.57, "hole_mass_mₑ": 1.0, "hole_masses_by_direction_mₑ": {"along a": 0.6, "along b": 1.5, "along c": 1.8}, "hole_density_of_states_mass_mₑ": 3.4, "effective_density_of_valence_states_at_300_K_per_cm3": 1.6e+20, "valence_top_at": "near k = (0.85, 0.01, 0.02)", "distance_to_the_next_valence_band_eV": 0.0}, "ground_state": {"method": "r²SCAN", "program": "dft", "energy_above_hull_meV_per_atom": 64, "magnetic_order": "none"}, "notes_on_the_results": {"notes": ["The gap of these bands, 0.81 eV, is well under HSE06's with spin–orbit coupling, 1.42, but HSE06 can overstate the gaps of such compounds, so either may be the nearer.", "The remaining notes are on the crystal's structure and ground state.", "Another structure of this formula, one from the Materials Project in space group P2_13, lies 45 meV per atom below the crystal.", "At its size, the gap in r²SCAN is typically 20 to 40% too narrow, by our tests, and can be under half the real one."]}, "run_times": {"this_property": ["r²SCAN single point with band energies, 2 runs (12 atoms, 5×5×5 k-mesh): 14 s (bands at 2 k-points) and 22 s (bands at 58 k-points) on 4 vCPUs (AMD EPYC).", "r²SCAN single point with band energies, 5 runs (12 atoms, 5×5×5 k-mesh): from 19 s to 27 s (both of those: bands at 320 k-points) on 16 vCPUs (AMD EPYC), summing to 2.0 min.", "BoltzTraP2, band interpolation and Boltzmann transport (12 atoms, 6 bands, 806 irreducible k-points): 39 s on 4 vCPUs (AMD EPYC).", "Together these used 36 vCPU-minutes."]}}